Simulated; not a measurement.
{"formula": "LiMgPO4", "space_group": "Pnma", "property": "relaxed structure and ground state", "method": {"name": "r²SCAN+D4", "program": "dft", "in_general": "The crystal is relaxed with density functional theory in a plane-wave PAW code, using r²SCAN+D4, with spin. That is r²SCAN, a meta-GGA functional, with the D4 correction for dispersion forces. DFT starts from a learned potential's guess (PET-MAD or PET-OMat) where that lies near the starting structure, and from the starting structure too where the guess goes far. A few collinear magnetic orders are tried wherever a moment survives, and the relaxation keeps the starting symmetry unless such an order lowers it. All this is at 0 K, for perfectly ordered crystals, without zero-point energy, spin–orbit coupling or a Hubbard U. D4 adds an attraction between pairs of atoms, whose strength goes by their elements, their numbers of neighbours and their estimated charges, and a term for triples. For many elements the pairs' strength can change abruptly with the number of neighbours, which put steps of up to 40 meV per atom in the energies of their measured crystals as we scaled the cells. Such steps turned up with Be, Na, Mg, K, Ca, Cr, Mn, Fe, Co, Ni, Rb, Sr, Tc, Ru, Pd, In, Sn, Cs, Ba, Eu, Re, Os, Tl and Pb, though seldom with some of them. Smaller ones, of up to about 7 meV per atom, also turned up with some of the other elements, most often Mo and W."}, "notes": ["The dispersion term of r²SCAN+D4 can change abruptly with an atom's number of neighbours. As we scaled measured crystals' cells, this put steps of up to 29 meV per atom in the energies of some with Mg. We didn't check this crystal or its elements' references for such a step. One could make its cell and energy wrong."], "structure": {"cell": {"a": 10.08, "b": 5.867, "c": 4.662}, "sites": [["Li", "4a", 0, 0, 0], ["Mg", "4c", 0.2228, 0.25, 0.4817], ["P", "4c", 0.4061, 0.25, 0.916], ["O", "4c", 0.0485, 0.25, 0.7026], ["O", "4c", 0.4001, 0.25, 0.2424], ["O", "8d", 0.1657, 0.5426, 0.2782]], "relaxed_in": "r²SCAN+D4", "starting_structure": "a measured one from the Crystallography Open Database", "before_relaxation": {"space_group": "Pnma", "cell": {"a": 10.147, "b": 5.909, "c": 4.692}, "sites": [["Li", "4a", 0, 0, 0], ["Mg", "4c", 0.2217, 0.25, 0.482], ["P", "4c", 0.4048, 0.25, 0.9169], ["O", "4c", 0.0463, 0.25, 0.6986], ["O", "4c", 0.3983, 0.25, 0.241], ["O", "8d", 0.1664, 0.5442, 0.2804]]}}, "values": {"volume_Å3_per_atom": 9.85, "density_g_per_cm3": 3.04, "formation_energy_eV_per_atom": -2.813, "band_gap_eV": 6.55, "least_direct_gap_eV": 6.55, "magnetic_order": "none"}, "measured": ["Measured at an unlisted temperature: a = 10.147 Å, b = 5.909 Å and c = 4.692 Å (Journal of Crystallographic and Spectroscopic Research 12, 99, 1982; COD 1530053). The relaxed volume is 2.0% smaller. In the measured cell, the relaxed fractional coordinates put every atom within 0.03 Å of its measured place."], "notes_on_the_results": {"notes": ["Relaxed LiMgPO₄: space group Pnma, 28 atoms in the primitive cell, 9.85 Å³ per atom, 3.04 g/cm³", "Neighbours: Li has 6 O (2 at 2.08, 2 at 2.13 and 2 at 2.15 Å) [LiO₆ octahedron, angles 72 to 108°]. Mg has 6 O (3 at 2.04, 1 at 2.11 and 2 at 2.16 Å) [MgO₆ octahedron, angles 69 to 114°]. P has 4 O (1 at 1.52, 1 at 1.54 and 2 at 1.55 Å). O1 has 1 P at 1.54 Å, 1 Mg at 2.04 Å and 2 Li at 2.08 Å. O2 has 1 P at 1.52 Å, 1 Mg at 2.11 Å and 2 Li at 2.15 Å. O3 has 1 P at 1.55 Å, 2 Mg at 2.04 and 2.16 Å and 1 Li at 2.13 Å. The shortest Li–Li distance is 2.93 Å, Li–Mg 3.16 Å and Mg–Mg 3.79 Å.", "Formation energy: −2.813 eV per atom, from bcc Li (space group Im-3m), hcp Mg (space group P6_3/mmc), black P (space group Cmce; measured enthalpies start from red P or else from white P, which lies higher) and O₂ molecules.", "Magnetism: no moments survive from a start with parallel spins.", "Band gap (r²SCAN+D4): 6.55 eV, direct, at Γ."]}, "run_times": {"this_calculation": ["The learned potential PET-MAD, first guess at the structure, which DFT may not use (28 atoms): 13 s on 4 vCPUs (AMD EPYC).", "r²SCAN+D4 single point (28 atoms, 36 k-points, spin-polarised): 54 s on 4 vCPUs (Intel Xeon).", "r²SCAN+D4 single point (28 atoms, 144 k-points): 11 s on 16 vCPUs (AMD EPYC).", "r²SCAN+D4 relaxation (28 atoms, 36 k-points, 7 steps): 7 s on 16 vCPUs (AMD EPYC).", "r²SCAN+D4 single point with band energies (28 atoms, 36 k-points, bands at 72 k-points): 15 s on 16 vCPUs (Intel Xeon).", "r²SCAN+D4 single point with band energies (28 atoms, 36 k-points, bands at 4 k-points): 6 s on 4 vCPUs (AMD EPYC).", "Together these used 14 vCPU-minutes."]}}